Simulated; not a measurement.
{"formula": "C7H5KOS", "space_group": "C2/c", "property": "relaxed structure and formation energy", "method": {"name": "r²SCAN+rVV10", "program": "dft", "known_error": "On molecular and organic crystals with hydrogen in our tests, none with a Hubbard U, it put 14 formation energies 0.1 eV per atom below their measured enthalpies, and made volumes 5% too small, on average. Its competing phases and elements may have used one too. Put on one zero, their energies agreed within 0.13 meV per atom in nine of ten, but about one magnetic run in fifty ended in another state."}, "notes": ["The hull is built from a list of measured and predicted phases of these elements, in the same method. Most of those were relaxed by a learned potential and then loosely by DFT, which in a few left the potential's cell as it was.", "The formation energy leaves out zero-point energy, which matters with so much hydrogen.", "An organic compound can lie far above the hull and still keep, since its bonds change only over high barriers.", "The groups are judged by their atoms' distances, and leave out bonds to metals.", "A label such as H1 counts that element's sites, in the structure's order.", "The formation energy is relative to bcc K, H₂ molecules, graphite, O₂ molecules and orthorhombic S₈.", "Our list of phases has no other structure of this formula, so none was compared.", "The gap in r²SCAN+rVV10 is typically 20 to 30% too narrow, by our tests."], "structure": {"cell": {"a": 30.821, "b": 4.013, "c": 11.699, "beta": 98.32}, "sites": [["K", "8f", 0.0409, 0.1399, 0.1361], ["H", "8f", 0.1144, 0.4316, 0.7409], ["H", "8f", 0.1514, 0.0906, 0.5675], ["H", "8f", 0.1844, 0.4027, 0.1803], ["H", "8f", 0.2228, 0.0669, 1.0094], ["H", "8f", 0.2395, 0.087, 0.3149], ["C", "8f", 0.0861, 0.4291, 0.4501], ["C", "8f", 0.1281, 0.3371, 0.4079], ["C", "8f", 0.1377, 0.4236, 0.2989], ["C", "8f", 0.1592, 0.1586, 0.4831], ["C", "8f", 0.1775, 0.3322, 0.2654], ["C", "8f", 0.199, 0.0702, 0.45], ["C", "8f", 0.2083, 0.1563, 0.3409], ["O", "8f", 0.0819, 0.3536, 0.551], ["S", "8f", 0.0451, 0.3681, 0.8594]], "relaxed_in": "r²SCAN+rVV10", "before_relaxation": {"source": "a measured one from the Crystallography Open Database", "space_group": "C2/c", "cell": {"a": 31.02, "b": 4.12, "c": 11.907, "beta": 97.44}, "sites": [["K", "8f", 0.0415, 0.1289, 0.1343], ["H", "8f", 0.1182, 0.454, 0.754], ["H", "8f", 0.152, 0.108, 0.543], ["H", "8f", 0.181, 0.401, 0.196], ["H", "8f", 0.216, 0.04, 0.991], ["H", "8f", 0.235, 0.103, 0.32], ["C", "8f", 0.085, 0.4303, 0.4462], ["C", "8f", 0.127, 0.3366, 0.4052], ["C", "8f", 0.1375, 0.4195, 0.2991], ["C", "8f", 0.1575, 0.1605, 0.4769], ["C", "8f", 0.177, 0.329, 0.2664], ["C", "8f", 0.1965, 0.073, 0.4438], ["C", "8f", 0.2062, 0.156, 0.3386], ["O", "8f", 0.0807, 0.3648, 0.5459], ["S", "8f", 0.0448, 0.3832, 0.8566]]}}, "values": {"formation_energy_eV_per_atom": -0.281, "energy_above_hull_meV_per_atom": 159, "cohesive_energy_eV_per_atom": 5.11, "band_gap_eV": 2.62, "gap_is_direct": false, "least_direct_gap_eV": 2.63, "density_g_per_cm3": 1.64, "volume_Å3_per_atom": 11.93, "magnetic_order": "none", "covalent_groups_of_non_metals_per_formula_unit": {"C7H5OS": 1}, "dimensions_of_bonding": 2, "is_polar": false, "nearest_neighbours_Å": {"H–C": 1.08, "C–O": 1.24, "C–C": 1.39, "C–S": 1.73, "K–O": 2.62}, "neighbours": {"K": "2 O at 2.62 and 2.66 Å (99° apart) and 5 S at 3.26 to 3.38 Å", "H1, H2, H3, H4 and H5": "1 C at 1.08 to 1.09 Å", "C1": "1 O at 1.24 Å, 1 C at 1.50 Å (O–C–C 118°) and 1 S at 1.73 Å", "C2": "3 C (1 at 1.39, 1 at 1.40 and 1 at 1.50 Å)", "C3, C4, C5, C6 and C7": "1 H at 1.08 to 1.09 Å and 2 C at 1.39 to 1.40 Å (C–C–C 120 to 121°)", "O": "1 C at 1.24 Å and 2 K at 2.62 and 2.66 Å", "S": "1 C at 1.73 Å and 5 K at 3.26 to 3.38 Å"}, "shortest_distances_of_other_pairs_Å": {"K–C": 3.25, "K–K": 3.93}, "lowest_mixture_of_other_formulas": [{"formula": "C", "share_of_atoms": 0.433}, {"formula": "H2O", "space_group": "R-3", "share_of_atoms": 0.2, "formation_energy_eV_per_atom": -1.067, "structure_is_from": "the Materials Project"}, {"formula": "KSH", "space_group": "P2_1/m", "share_of_atoms": 0.2, "formation_energy_eV_per_atom": -0.92, "structure_is_from": "the Materials Project"}, {"formula": "CH4", "space_group": "I-43m", "share_of_atoms": 0.167, "formation_energy_eV_per_atom": -0.258, "structure_is_from": "the Materials Project"}], "energy_above_that_mixture_meV_per_atom": 159}, "measured": ["Measured at 296 K: a = 31.020 Å, b = 4.120 Å, c = 11.907 Å and β = 97.44° (Inorganic Chemistry, 1999; COD 4321762). The relaxed volume is 5.1% smaller. In the measured cell, the relaxed fractional coordinates put every atom but H within 0.11 Å of its measured place, and every H within 0.31 Å. A measured place of H is often rough, above all where it was found with X-rays, which hardly see H and put it too near the atom that it is bonded to."], "notes_on_the_results": {"notes": ["DFT reaches this structure both by itself and after a learned potential has taken the relaxation's first steps. No distortion of lower symmetry was looked for, except any that an order of spins or orbitals brings, so the crystal may be unstable against one.", "Its volume ends 5% smaller than in the measured structure from which it began. The calculation leaves out thermal and zero-point expansion.", "The strongest bonds, judged by their lengths, form layers, and the shortest contact between those is H–H at 2.26 Å. Between atoms other than H it is C–C at 3.50 Å.", "No moments survive from a start with parallel spins.", "The band gap is indirect, from the zone-boundary point k = (0.5, 0.5, 0) to the zone-boundary point k = (1, 0, 0). The least direct gap lies at the zone-boundary point k = (1, 0, 0). Here k is in the reciprocal axes of the conventional cell."]}, "run_times": {"relaxation_and_ground_state": ["The learned potential PET-MAD, first guess at the structure, which DFT may not use (60 atoms): 17 s on 4 vCPUs (Intel Xeon).", "r²SCAN+rVV10 single point, 2 runs (60 atoms, 20 k-points, spin-polarised): 19 to 29 s each on 16 vCPUs (AMD EPYC).", "r²SCAN+rVV10 relaxation, 3 runs (60 atoms): from 18 s (10 k-points, 9 steps) to 44 s (20 k-points, 9 steps) on 16 vCPUs (AMD EPYC), summing to 85 s.", "r²SCAN+rVV10 single point with band energies, 2 runs (60 atoms, 20 k-points): 15 s (bands at 29 k-points) and 15 s (bands at 13 k-points) on 16 vCPUs (AMD EPYC).", "Together these used 45 vCPU-minutes."]}}